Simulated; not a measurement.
{"formula": "Sr2CuZn2P3", "space_group": "P6_3/mmc", "property": "lattice thermal conductivity", "of": {"temperature_K": 300}, "method": {"name": "the phonons' Boltzmann equation with three-phonon, four-phonon and isotope scattering, and wave-like tunnelling between branches, on forces from r²SCAN", "program": "The DFT code, phono3py 4.13 and FourPhonon 1.3, with our own scripts for the force constants", "known_error": "In our test of r²SCAN near 300 K on 44 crystals that are bonded in three dimensions, it lay typically 13% above single crystals' measured values and 50% above polycrystals', and one in ten was off by a factor of 2."}, "notes": ["The crystal is taken as perfectly ordered, and any mixing of its elements on one kind of site, as in a solid solution, would usually lower the conductivity, and greatly if their masses differ widely.", "The conductivity is a mean over directions, for the perfect lattice as it is at 0 K, whether or not that survives to this temperature.", "The force constants were fitted to the forces in 54 randomly displaced supercells, with Born charges found by perturbation theory with r²SCAN.", "The strongest bonds set the cubic forces' share, which says little of a loosely held atom.", "The carriers' medians are weighted by the heat that each mode carries, and that of the free path needn't be the product of the other two. These medians follow whichever modes still carry the heat, so more scattering can raise them.", "Branches are counted from the lowest at each wavevector.", "The phonons' mesh has 507 wavevectors, and a listed mode's share of the heat is that of all its equivalent wavevectors together. The modes nearest Γ also stand for the longer waves that the mesh misses, so their shares, and those of the lowest frequencies, depend on the mesh.", "Tunnelling between branches is in the conductivity, and is left out of the shares of the heat and of the medians.", "An element's sites are numbered in the order in which the structure lists them.", "Wavevectors q are in the reciprocal axes of the conventional cell."], "caution": "The crystal's structure or ground state is in some doubt; see the notes after the results.", "values": {"conductivity_W_per_m_K": 5.9, "conductivity_by_axis_W_per_m_K": {"a": 7.0, "b": 7.0, "c": 3.7}, "isotopically_pure_conductivity_W_per_m_K": 6.0, "conductivity_in_100_nm_grains_W_per_m_K": 3.9, "conductivity_by_axis_within_one_100_nm_grain_W_per_m_K": {"a": 4.8, "b": 4.8, "c": 2.2}, "frequency_below_which_heat_is_carried_in_100_nm_grains_cm-1": {"50%": 80, "90%": 127}, "percent_of_heat_by_the_lowest_three_branches_in_100_nm_grains": 34, "lattice_thermal_diffusivity_mm2_per_s": 3.1, "isochoric_heat_capacity_MJ_per_m3_K": 1.88, "heat_carriers": {"median_free_path_nm": 40, "median_speed_km_per_s": 2.7, "median_lifetime_ps": 14, "percent_of_heat_capacity_that_carries_half_the_heat": 1.2}, "frequency_below_which_heat_is_carried_cm-1": {"50%": 69, "90%": 113}, "percent_of_heat_by_frequency_cm-1": {"0 to 40": 18, "40 to 60": 25, "60 to 80": 17, "80 to 100": 23, "100 to 120": 9, "120 to 140": 3, "140 to 160": 3, "over 160": 3}, "percent_of_heat_by_branch": {"1": 13, "2": 12, "3": 16, "4": 7, "5": 11, "6": 5, "7 to 48": 36}, "modes_that_carry_the_most_heat": [{"branch": 5, "at": "q = (1/13, 0, 1/3)", "equivalent_wavevectors": 12, "frequency_cm-1": 46, "speed_km_per_s": 5.2, "lifetime_ps": 27, "percent_of_heat": 6.2}, {"branch": 3, "at": "q = (1/13, 0, 0)", "equivalent_wavevectors": 6, "frequency_cm-1": 40, "speed_km_per_s": 5.4, "lifetime_ps": 37, "percent_of_heat": 5.9}, {"branch": 3, "at": "q = (0, 0, 1/3)", "equivalent_wavevectors": 2, "frequency_cm-1": 25, "speed_km_per_s": 5.1, "lifetime_ps": 96, "percent_of_heat": 3.1}, {"branch": 1, "at": "q = (1/13, 0, 1/3)", "equivalent_wavevectors": 12, "frequency_cm-1": 27, "speed_km_per_s": 3.0, "lifetime_ps": 40, "percent_of_heat": 3.1}, {"branch": 9, "at": "q = (2/13, 0, 1/3)", "equivalent_wavevectors": 12, "frequency_cm-1": 82, "speed_km_per_s": 4.7, "lifetime_ps": 20, "percent_of_heat": 2.7}, {"branch": 2, "at": "q = (1/13, 0, 1/3)", "equivalent_wavevectors": 12, "frequency_cm-1": 28, "speed_km_per_s": 3.1, "lifetime_ps": 23, "percent_of_heat": 2.0}, {"branch": 2, "at": "q = (1/13, 0, 0)", "equivalent_wavevectors": 6, "frequency_cm-1": 24, "speed_km_per_s": 3.2, "lifetime_ps": 33, "percent_of_heat": 1.8}, {"branch": 10, "at": "q = (2/13, 0, 1/3)", "equivalent_wavevectors": 12, "frequency_cm-1": 89, "speed_km_per_s": 4.4, "lifetime_ps": 16, "percent_of_heat": 1.8}], "heat_capacity_weighted_anharmonic_linewidth_percent_of_frequency": 2.0, "cubic_forces_at_classical_thermal_displacements_percent_of_harmonic": 23, "four_phonon_percent_of_heat_carrying_phonons_scattering": 8, "tunnelling_percent_of_conductivity": 3}, "structure": {"cell": {"a": 4.092, "c": 22.682}, "sites": [["Sr", "4e", 0, 0, 0.1564], ["Cu", "2c", "1/3", "2/3", 0.25], ["Zn", "4f", "1/3", "2/3", 0.5405], ["P", "2d", "1/3", "2/3", 0.75], ["P", "4f", "1/3", "2/3", 0.0701]], "relaxed_in": "r²SCAN", "starting_structure": "a calculated one, made by putting other elements into a structure from the Materials Project or the Crystallography Open Database and relaxing it with the learned potential PET-OMat"}, "ground_state": {"method": "r²SCAN", "program": "dft", "energy_above_hull_meV_per_atom": 0, "magnetic_order": "none"}, "notes_on_the_results": {"notes": ["The conductivity would be 9% higher without four-phonon scattering, and 1% lower in the relaxation-time approximation.", "Our own correction for the longest sound waves, which phono3py's mesh samples poorly, gives 10% of the conductivity.", "The grains' walls are taken to scatter every phonon. The conductivity in grains includes 0.20 W/(m K) of tunnelling, which was calculated again with the walls' scattering added to the modes' widths. The values by axis within one grain include tunnelling.", "Tunnelling isn't calculated again for the mean values without four-phonon scattering and with one isotope of each element, but is held at 0.20 W/(m K).", "By the fitted force constants, the lowest optical mode at Γ is 37 cm⁻¹, moving the atoms mostly perpendicular to c, with 45% of its kinetic energy on Sr, 21% on Cu, 19% on P and 15% on Zn; and the lowest mode of the waves that double the cell, at A, is 21 cm⁻¹, moving the atoms mostly perpendicular to c, with 38% of its kinetic energy on Sr, 28% on Zn, 20% on P (13% on P2) and 14% on Cu. Under 40 cm⁻¹ the fit can be off by tens of cm⁻¹, and can hide a weak instability. A mode can be low because its atoms are heavy, so these shares needn't show which atom is held most loosely.", "A separate calculation of its harmonic spectrum, by frozen waves, found no imaginary mode at its own wavevectors.", "The remaining notes are on the crystal's structure and ground state.", "In r²SCAN, a gap as narrow as this crystal's is often half the real one, or less."]}, "run_times": {"this_property": ["Drawing of randomly displaced supercells: 1 s on 4 vCPUs (AMD EPYC).", "r²SCAN single point, 58 runs: from 22 s (64 atoms, 12 k-points) to 91 s (80 atoms, 36 k-points) on 16 vCPUs (AMD EPYC), summing to 48 min.", "r²SCAN DFPT permittivity and Born charges with their ground state (16 atoms, 162 k-points, 392-point k-mesh for the density and further k-points of its own for the field's response): 92 s on 16 vCPUs (AMD EPYC).", "phono3py and FourPhonon, phonon Boltzmann transport with three-phonon scattering and randomly sampled four-phonon processes, after a fit of force constants to given forces (16 atoms, 507 three-phonon q-points): 3.2 min on 16 vCPUs (Intel Xeon).", "Together these used 14 vCPU-hours."]}}